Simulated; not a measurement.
{"formula": "YCo4Sn2Ge4", "space_group": "I-42m", "property": "optical response and colour of a metal", "method": {"name": "r²SCAN", "program": "dft", "known_error": "In our tests on 21 metals, its reflectance near 633 nm missed the measured one by 4 percentage points in the median, but by 19 to 28 in copper, TiN and AuAl₂, and in an earlier test by 38 in VN."}, "notes": ["The spectrum is that of independent particles, without local fields or spin–orbit coupling. The free electrons' damping isn't calculated, but taken as 0.1 eV. The transitions between bands are smeared by 0.1 eV, and their lifetimes, which would smooth peaks and dips, are left out.", "A reflectance is a flat surface's at normal incidence, and the colour is that of its mirror reflection in daylight. They and ε are means over polarisations. The film is free-standing and has that mean ε, and the sunlight is AM1.5G. The sphere is far smaller than the wavelength, and a value for a range is a mean over photon energy.", "The lowest plasmon is taken as the first energy at which ε₁ rises through zero with an ε₂ under 2, or under 5 if that zero is sharp. The strongest peak of energy loss can lie far higher. Over 8 eV ε₁ often grazes zero, so the plasmon can be many eV wide, and another zero could have counted. Its energy hasn't been tested against measurement.", "The remaining notes are on the crystal's structure and ground state.", "r²SCAN puts the magnetic metals Cr, Fe and Co too low in energy beside many of their compounds, so one that has been made can seem unstable, most of all where that element is among its competing phases. r²SCAN puts grey tin, the reference for Sn, about 0.1 eV per atom too far below white tin, the metal (against the real difference in Mehl et al., arXiv:2010.07168). So a metal's formation energy can be about 0.1 eV too high for each Sn atom, as our fit to measured intermetallics also finds, with a wide scatter. That changes its energy above the hull only where elemental Sn is a competing phase."], "values": {"unscreened_plasma_energy_of_free_electrons_eV": 2.53, "least_unscreened_plasma_energy_over_polarisations_eV": 1.92, "polarisation_of_plasmon_and_onset": "across c", "lowest_plasmon_eV": 17.22, "interband_onset_eV": null, "reflectance_percent": {"450 nm": 50, "550 nm": 53, "633 nm": 52, "650 nm": 51}, "permittivity_at_633_nm": {"ε1": 18, "ε2": 24}, "interband_ε2": {"0.5 eV": 37, "0.75 eV": 15, "1 eV": 9.8, "1.25 eV": 10, "1.5 eV": 18, "2 eV": 25, "3 eV": 17, "5 eV": 13}, "colour_CIELAB": {"L*": 78, "a*": -1, "b*": 2, "C*": 2}, "sunlight_absorbed_by_an_opaque_piece_percent": 51, "daylight_through_a_10_nm_film_percent": 17, "width_of_hyperbolic_range_eV": 0.0, "absorption_of_a_small_sphere_in_water_um2_per_um3": {"400 to 700 nm": 9.7, "700 to 1350 nm": 3.0}, "mean_interband_ε2_from_800_to_2500_nm": 15}, "structure": {"cell": {"a": 6.539, "c": 8.357}, "sites": [["Y", "2a", 0, 0, 0], ["Co", "8i", 0.1654, 0.1654, 0.4059], ["Sn", "4c", 0, 0.5, 0], ["Ge", "8i", 0.1771, 0.1771, 0.6962]], "relaxed_in": "r²SCAN", "starting_structure": "a calculated one from the Open Quantum Materials Database"}, "ground_state": {"method": "r²SCAN", "program": "dft", "energy_above_hull_meV_per_atom": 65, "magnetic_order": "none"}, "notes_on_the_results": {"notes": ["The free electrons' plasma energy is 2.53 eV (2.8 across c and 1.9 along c). The plasmon is given for light polarised across c, where the crystal conducts best. That polarisation's ε₁ first rises through zero at 0.75 eV, but with an ε₂ of 14 that is too damped to count as a plasmon. The lowest zero that is sharp, or has little loss, is the plasmon at 17.22 eV.", "Up to 8 eV, the mean ε₂ of the transitions between bands has a local peak of 26 at 2.1 eV. For light polarised across c, the ε₂ of the transitions between bands is already over 1 at 0.3 eV, the lowest energy that is looked at, so no onset is given. A clear window, in which it stays under 1 just above the plasmon, is looked for only where the plasmon lies under 5 eV.", "The absorption of a small sphere of it in water has no strong, clear peak between 0.5 and 5 eV, but rises to 42 μm² per μm³ by 5 eV. The sphere's plasmon needs ε₁ near −3.5 and a small ε₂.", "From 4.15 eV to 4.77 eV, ε₁ is negative for one polarisation and positive for another, and that is the widest of several such stretches. But to count as hyperbolic it has to be larger in size than ε₂ in both, and no such range is 0.05 eV wide. Within that stretch it comes nearest at 4.64 eV, where ε is −1.8 + 14i across c and 0.97 + 14i along c."]}, "run_times": {"this_property": ["r²SCAN single point with independent-particle optics (11 atoms, 7×7×7 k-mesh, 162 bands, k·p interpolation between the k-points): 2.0 min on 4 vCPUs (AMD EPYC)."]}}